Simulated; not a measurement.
{"formula": "LaMoO4", "space_group": "C2/c", "property": "a calculation that gave no result", "of": {"calculation": "a search for hops in a learned potential", "settings": {"ion": "O", "by": "interstitial"}}, "method": {"name": "a search for hops in a learned potential, for the crystal as relaxed in r²SCAN+U (U = 2.7 eV on Mo)", "program": "UPET 0.3.1, and the DFT code"}, "notes": ["The remaining notes are on the crystal's structure and ground state.", "The gap in r²SCAN+U may be too narrow, but a U on Mo or W can also open a gap in a crystal that is really a metal.", "r²SCAN+U can choose the wrong magnetic order, or give one to a crystal that really has none.", "A U can give moments to a compound with one d electron that really has none, as it does the metal SrVO₃, and VO₂, whose ions really pair."], "caution": "The crystal's structure or ground state is in some doubt; see the notes after the results.", "structure": {"cell": {"a": 7.211, "b": 11.551, "c": 5.152, "beta": 129.69}, "sites": [["La", "4e", 0, 0.1333, 0.25], ["Mo", "4e", 0, 0.5966, 0.25], ["O", "8f", 0.1381, 0.2986, 0.6446], ["O", "8f", 0.2298, 0.4655, 0.187]], "relaxed_in": "r²SCAN+U (U = 2.7 eV on Mo)", "starting_structure": "a calculated one from the Alexandria database"}, "ground_state": {"method": "r²SCAN+U", "program": "dft", "energy_above_hull_meV_per_atom": 10, "magnetic_order": "antiferromagnetic"}, "notes_on_the_results": {"notes": ["No barrier is given for interstitial O, since the search in the learned potential failed to reach the saddle of a hop that may decide the barrier. So DFT had no sound path to calculate. The search ran in the learned potential PET-OMat, in a supercell of 96 atoms that repeats every 10.3 Å, with the crystal's lattice held. The interstitial and its saddles were then relaxed again in a cell of 192 atoms (14.0 Å), whose energies are given. The potential has no notion of charge. The interstitial can rest in several forms. Form A is spread out, with 4 O atoms off their sites in place of 3, whose sites span 2.81 Å. Form B, which is 0.06 eV lower, is spread out, with 3 O atoms off their sites in place of 2, whose sites span 2.68 Å. Form C, which is 0.17 eV higher, is at (0.10, 0.12, 0.87), with 1 Mo at 1.89 Å, 2 La at 2.46 to 2.57 Å and 5 O at 2.29 to 2.65 Å. Energies are counted from the interstitial's lowest form. The interstitial's lowest hops are one from form B to form A, in which 2 atoms move together, by 2.09 and 0.80 Å, with its saddle at 0.16 eV; one from form B to form B, in which 5 atoms move together, by 2.55, 1.37, 1.25, 0.92 and 0.92 Å, at 0.52 eV; one from form A to form C, in which 5 atoms move together, by 2.22, 1.74, 1.72, 1.01 and 0.80 Å, at 0.53 eV; one from form A to form C, in which 4 atoms move together, by 1.77, 1.67, 1.07 and 1.01 Å, at 0.60 eV; one from form B to form C, in which 4 atoms move, but not in step, by 2.38, 2.17, 1.37 and 0.92 Å, at 0.79 eV. Of 40 candidate hops, 8 were followed to a saddle, and 1 of those proved to be several hops in a row. The search dropped 6 of the 40 beforehand, for lying over about 5 eV halfway or for sliding to another resting place. As the potential relaxes them, without DFT, the hops that it followed to a saddle cross the crystal along c at 0.52 eV, which is at best an upper limit. That figure doesn't count as a value. Halfway along, and roughly relaxed by the potential in the smaller cell, one hop whose saddle wasn't reached lies at 0.43 eV. The search broke down there, so that is no result. Every barrier, place, length and energy here, but the perfect crystal's, comes from structures that the learned potential relaxed and DFT didn't. Fixed settings of the search for hops, unless a run says otherwise: BFGS relaxes the defect's forms to 0.015 eV/Å or for 150 steps, whichever comes first. Each hop is first relaxed halfway along, in up to 5 of the roomiest ways past the atoms in between. Only hops that may bear on a barrier, and a few more, get a band, by one of those ways. Another way gets one only if its middle lies below that band's top, so a lower way can be missed. A band starts with 5 to 9 images between its ends, and has springs of 1 eV/Å² and the improved tangent. FIRE moves it to 0.3 eV/Å or for 25 steps, and then, with its top image climbing and looser limits for the others, to 0.04 eV/Å or for 80 steps. A band that passes a resting place is split there. A top image that hasn't settled is then moved on its own, by BFGS. A hop is given up if its ends relax to other places, if over 0.12 eV/Å is left on its top image, or if an atom jumps over 2.2 Å between images. In a larger cell BFGS relaxes each form and saddle to 0.01 eV/Å or for 110 steps, with a saddle kept from moving along its unstable mode, or along its band if none is found. It counts as lost there if its fastest atom's distance to one of its 4 nearest neighbours changes by over 0.3 Å. Any band still running 120 minutes into the search is stopped, and so is any relaxation at 180 minutes. Fixed settings of the denser bands in PET-OMat: up to 12 hops that still have no saddle, and may decide the easiest path or the barrier that was asked for, get such bands from two starts, and keep the lower. Those have 7 to 35 images between their ends, whatever number the run has set, and springs of 5 eV/Å². FIRE moves them whole for up to 250 steps, and only then do their top images climb, by BFGS. They are given up 220 minutes into the search, and in this potential the search's other two limits on time are 180 minutes longer than usual. Within one search, any second potential only recalculates the energies, with no atom moved, and its figures aren't given here.", "The remaining notes are on the crystal's structure and ground state.", "Learned potentials relaxed some other structures of this formula and put them higher, and DFT didn't calculate them, so one may still be lower.", "A U works against bonds between atoms of Mo or W, and favours moments in their place: in our tests with r²SCAN, it removed the pairs of MoO₂'s measured structure, and took the real La₂Mo₂O₇ from 9 to 67 meV per atom above the hull. Here such atoms have moments and lie near enough to bond, so those moments, the structure and any gap may be false, and the crystal may seem more stable than it is."]}, "run_times": {"this_calculation": ["The learned potential PET-OMat, relaxations and nudged elastic bands for an interstitial's hops, then single points of the smaller cell in MACE-MPA-0 (97 atoms, at least 8 paths, minima and saddles relaxed again with 193 atoms): 1.8 h on 16 vCPUs (AMD EPYC)."]}}